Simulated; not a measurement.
{"formula": "BaV2O6", "space_group": "C222", "property": "point defect", "of": {"defect": "O vacancy", "site": ["O", "8l", 0.1671, 0.001, 0.7005]}, "method": {"name": "HSE06 supercell at one k-point, with the atoms held where r²SCAN left them after a search in PBEsol, and corrected for its size", "program": "VASP 6.6.1, with our DFT code for the band gap and the permittivities, and pydefect 0.10.1 for the correction", "known_error": "Seven anion vacancies' levels were 0.5 eV from measured ones on average."}, "notes": ["Only the nearest neighbours are listed, so longer bonds may be left out.", "In such a compound of V, HSE06's gap may be too wide as well as too narrow, and the levels' depths err with it.", "The remaining notes are on the crystal's structure and ground state.", "In our tests on thirteen oxides of pentavalent V, the gap in r²SCAN was from 13% narrower than the measured one to 30% wider, and more often wider."], "caution": "Some of these results are doubtful; see the notes after them.", "values": {"host_band_gap_eV": 4.34, "stable_charges": [2, 1, 0], "further_charges_may_be_stable": true, "transition_levels": [{"charges": "+2/+1", "above_valence_band_eV": 2.85, "below_conduction_band_eV": 1.5}, {"charges": "+1/0", "above_valence_band_eV": null, "below_conduction_band_eV": null}]}, "structure": {"cell": {"a": 8.479, "b": 12.667, "c": 7.929}, "sites": [["Ba", "2a", 0, 0, 0], ["Ba", "4h", 0, 0.1638, 0.5], ["V", "4k", 0.25, 0.25, 0.9346], ["V", "8l", 0.176, 0.4265, 0.2599], ["O", "4j", 0, 0.5, 0.2464], ["O", "8l", 0.094, 0.2257, 0.8178], ["O", "8l", 0.1671, 0.001, 0.7005], ["O", "8l", 0.1686, 0.3402, 0.4124], ["O", "8l", 0.2244, 0.3668, 0.0615]], "relaxed_in": "r²SCAN", "starting_structure": "a calculated one from the Materials Project"}, "ground_state": {"method": "r²SCAN", "program": "our DFT code", "energy_above_hull_meV_per_atom": 0, "magnetic_order": "none"}, "notes_on_the_results": {"notes": ["Charges from +2 to 0 were calculated, in a supercell of 81 atoms whose images lie 11.0 Å apart. There, at one mean-value k-point, away from Γ, VASP relaxed six defect structures with PBEsol, and then, with r²SCAN, the best at each charge that the defect held. A relaxation stops, often at its first step in the second functional, once it is predicted to gain under 4 meV more in the first or 8 meV in the second, and that gain is counted. One that runs out of steps may have up to 50 meV left. The size correction (after Kumagai and Oba) uses a static permittivity taken as 8 to 32 by axis. In our DFT code's perturbation theory with r²SCAN a polar vibration is too near zero in frequency to fix the permittivity, and that vibration is taken as real and very soft. Of two sites it is on the one that is lowest at a charge of +2, by 0.49 eV in PBEsol. Its other charges were started only there, and on another site its levels may differ. Of the five sites that O has, only three were calculated.", "VASP then ran HSE06 on three of the defect's structures and on the perfect cell, with the atoms held. Those are the states that were stable in r²SCAN or might become so, and the hybrid hasn't tested any other charge. The valence-band top is the perfect cell's highest level, moved by r²SCAN's step from its k-point to the true top, and the gap of 4.3 eV is HSE06's by our DFT code.", "As the Fermi level rises through the gap, the defect's charge goes from +2 to +1, then 0. (+2/+1) lies 2.85 eV above the valence-band top and 1.50 eV below the conduction-band bottom. (+1/0) isn't settled: at a charge of 0, a further electron may well be held like the one before it, but this method can't show by how much. It isn't known whether the defect can turn negative.", "Counting from the valence-band top, the study from r²SCAN's energies, in the same gap, has (+2/+1) at 2.93 eV; (+1/0) not settled. That study's energy at a charge of +1 isn't plain r²SCAN's, whose self-interaction tends to spread a carrier. The trapped electron's energy is taken from its orbital, as calculated in the same structure without that carrier.", "At a charge of +2, one V atom nearby moves 1.1 Å away from the site, and then has 4 O at 1.62 to 1.80 Å. At a charge of +1, with one unpaired electron and 79% of the atoms' spin on one V, one V atom nearby moves 1.0 Å away from the site, and then has 4 O at 1.64 to 1.90 Å.", "At a charge of +2, HSE06 leaves a force of 0.8 eV/Å, net of any in the perfect cell, on an atom, so that state might gain up to some tenths of an eV by relaxing. With self-interaction taken out, the study in r²SCAN traps an electron 1.41 eV from the conduction-band bottom, at a charge of +1. Methods can differ by half an eV or more on such a carrier, even on one structure.", "It didn't settle on every site, so a lower one may have been missed.", "The remaining notes are on the crystal's structure and ground state.", "Only estimates put some other structures of this formula higher, so one may still be lower. They rest partly on a stored DFT result in our DFT code's r²SCAN+rVV10, shifted by a fit to the scale of our DFT code's r²SCAN, and partly on a structure that a learned potential relaxed, and DFT didn't."]}, "run_times": {"this_property": ["Our DFT code, r²SCAN single point (27 atoms, 3×3×3 k-mesh): 21 s on 4 vCPUs (AMD EPYC).", "Our DFT code, HSE06 single point with band energies (27 atoms, 3×3×3 k-mesh, bands at 3 k-points): 2.9 min on 16 vCPUs (AMD EPYC).", "Our DFT code, r²SCAN single point with band energies (27 atoms, 48 k-points, bands at 4 k-points): 30 s on 4 vCPUs (AMD EPYC).", "Our DFT code, r²SCAN DFPT Γ-point phonons, permittivity and Born charges with their ground state (27 atoms, 3×3×3 k-mesh, further k-points of its own for the field's response): 7.0 min on 4 vCPUs (Intel Xeon 6975P-C).", "pydefect, finite-size charge corrections, 12 runs: 2 to 5 s each on 4 vCPUs, summing to 31 s.", "Its runs, timed or not, include those on the perfect crystal, and the semilocal search for the defect's structures."]}}